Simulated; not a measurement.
{"formula": "Ba3FeN3", "space_group": "P6_3/m", "property": "electric field gradients and quadrupole couplings", "method": {"name": "r²SCAN", "program": "dft", "known_error": "In our tests on 74 crystals, none a known magnet or with a U, 83 quadrupole couplings lay typically 10% from the measured ones, but small ones can be far off, and in four salts with nearly degenerate d orbitals Fe's Mössbauer splittings were mostly 1.6 to 3 times too large."}, "notes": ["The gradients are for atoms at rest. Vzz is the tensor's principal value of largest size. A coupling is the size of eQVzz/h, for the isotope's tabulated quadrupole moment Q (Stone, IAEA, INDC(NDS)-0833, 2021).", "The gradients are those of the magnetic state, whose order, uneven filling of the orbitals or slight distortion can give a site a gradient or an asymmetry that the structure's symmetry forbids. Where it makes a site's atoms differ, the largest is given. An NQR line leaves out the hyperfine field of that order, which would split it.", "The remaining notes are on the crystal's structure and ground state.", "r²SCAN can choose the wrong magnetic order, or give one to a crystal that really has none."], "caution": "The crystal's structure or ground state is in some doubt; see the notes after the results.", "structure": {"cell": {"a": 8.103, "c": 5.556}, "sites": [["Ba", "6h", 0.3634, 0.0837, 0.25], ["Fe", "2c", "1/3", "2/3", 0.25], ["N", "6h", 0.1294, 0.6823, 0.25]], "relaxed_in": "r²SCAN", "starting_structure": "a calculated one from the Materials Project"}, "values": {"sites": {"Ba": {"Vzz_1e21_V_per_m2": 12.1, "asymmetry": 0.15, "isotope": "137Ba", "quadrupole_coupling_size_MHz": 69.1, "highest_NQR_line_MHz": 34.7}, "Fe": {"Vzz_1e21_V_per_m2": -3.05, "asymmetry": 0.0}, "N": {"Vzz_1e21_V_per_m2": -1.06, "asymmetry": 0.25, "Vzz_axis": "along c", "isotope": "14N", "quadrupole_coupling_size_MHz": 0.525, "highest_NQR_line_MHz": 0.426}}}, "ground_state": {"method": "r²SCAN", "program": "dft", "energy_above_hull_meV_per_atom": 0, "magnetic_order": "antiferromagnetic"}, "notes_on_the_results": {"notes": ["By Löwdin's projections, N's p orbital along the axis of Vzz holds 1.43 electrons, and the two across it 1.35 each on average. These counts move charge from anions to cations, so they compare only between sites with like neighbours, and to about 0.03 electron. So small an imbalance says little about the gradient.", "The remaining notes are on the crystal's structure and ground state.", "Calculated moments can open a gap as narrow as this crystal's in one that is really a metal, as r²SCAN's do in TaSe₂, though a real gap may also be wider."]}, "run_times": {"this_property": ["r²SCAN single point with electric field gradients (14 atoms, 175 k-points, spin-polarised): 16 s on 16 vCPUs (AMD EPYC).", "r²SCAN single point (14 atoms, 175 k-points, spin-polarised): 25 s on 16 vCPUs (AMD EPYC).", "Together these used 11 vCPU-minutes."]}}